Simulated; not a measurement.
{"material": "Na on ZnO(10-10)", "family": "contacts to zinc oxide and gallium oxide", "design": {"semiconductor": "ZnO", "face": "(10-10)", "contact": "Na"}, "name": "Na on ZnO(10-10)", "semiconductor": "ZnO", "semiconductor_face": "(10-10)", "contact": "Na", "contact_structure": "bcc", "contact_space_group": "Im-3m", "spin": "none, so any magnetic order is left out", "terminating_element": null, "segregated_element": null, "method": "Periodic cells of alternating semiconductor and contact, each with two interfaces and its own orientation of the contact, which takes the strain. The learned potential PET-MAD chose each cell's endings and arrangement. Our DFT code then relaxed all but the semiconductor's middle in r²SCAN (PAW, 480 eV). A barrier joins r²SCAN's Fermi level to the bulk's HSE06 band edges through the electrostatic potential in that middle, with spin–orbit coupling in the valence edge. It and the interface energy are means of the cell's two interfaces. The interface energy is against the bulk semiconductor and the strained contact, whose strain energy is the learned potential's, at the chemical potentials given, which are in the middle of any range that is left free, and against the pure element for any added atoms. That with no reservoir has each cell at the potentials that favour it least, of those that the two crystals allow. A relaxation has settled once its forces are under 0.12 eV/Å and the next step promises under 0.03 eV, or once they are under 0.35 eV/Å and two steps have gained under 0.03 eV.", "check_against_measurements": {"summary": "This method failed its comparison with measurements on such contacts. Against published electron barriers of 28 contacts on ZnO and β-Ga₂O₃, it was 0.57 eV off (root mean square), and 0.28 eV too low on average. The difference between two contacts was 0.75 eV off, which is worse than the 0.25 eV of predicting none, as it makes barriers vary with the metal far more than measured ones do. Compounds and interface energies are unchecked. That comparison came before the search was made to favour stoichiometric faces, and a rerun of most of its cases was still worse than predicting none. The calculated gaps of ZnO and β-Ga₂O₃ are only 2.50 and 4.19 eV, against a measured 3.35 (as quoted in Allen's thesis, University of Canterbury, 2008) and 4.88 (as quoted by Mock et al., Physical Review B 96, 245205, 2017), so hole barriers are probably too low. So these values are this method's, and aren't known to be a real contact's.", "properties": {}}, "notes": ["every interface is clean and at 0 K; the search lets the outer 3 to 4 Å of each crystal mix, which for a reactive metal can take up most or all of the contact, as that may be only 11 Å thick", "the search is short and can miss the lowest arrangement, and the barriers have no image lowering or band bending", "the k-mesh is shifted to leave out the zone's centre, so states at a band's very edge aren't sampled; a negative barrier means that the Fermi level lies in the band, and its size is rough", "VASP supplied the band edges' small steps from the k-mesh to the true extrema, and the spin–orbit shift", "in choosing the cells, any more or less O than a stoichiometric face has was priced at whichever end of the semiconductor's range of chemical potentials favours it least"], "caution": "Some of these results are doubtful; see the notes after them.", "electron_barrier_eV": -0.13, "hole_barrier_eV": 2.63, "hse06_band_gap_eV": 2.5, "interface_energy_J_per_m2": -0.76, "interface_energy_with_no_reservoir_J_per_m2": 0.01, "values_are": "means over the cells", "cells_without_a_result": 0, "barrier_standard_error_eV": 0.27, "barrier_standard_error_is": "from the 0.27 eV by which such a contact's cells usually scatter", "chemical_potentials_against_the_elements_eV": {"Zn": -1.64, "O": -1.64, "Na": 0.0}, "cells": [{"contact_face": "(211)", "contact_strains_percent": [5.1, -1.6], "area_angstrom2": 67.7, "formula": "Na25O66Zn62", "electron_barrier_eV": -0.13, "hole_barrier_eV": 2.63, "interface_energy_J_per_m2": -0.76, "rough_electron_barriers_at_the_semiconductors_upper_and_lower_faces_from_the_field_in_its_middle_eV": [-0.3, 0.04], "k_mesh": [4, 2, 1], "largest_force_eV_per_angstrom": 0.105, "relaxation_settled": true, "thickest_mixed_layer_angstrom": 2.0, "contact_atoms": 25, "contact_atoms_over_3.6_angstrom_from_the_semiconductors": 11, "structure_from_the_learned_potential": {"lattice_angstrom": [[3.239, 5.226, 0.0], [-9.716, 5.226, 0.0], [1.513, -1.388, 34.308]], "species": ["Na", "O", "Na", "Na", "Na", "Na", "O", "Zn", "Na", "O", "O", "O", "Zn", "Zn", "O", "Zn", "O", "O", "Zn", "O", "Zn", "Zn", "Zn", "O", "O", "Zn", "Zn", "O", "Zn", "O", "O", "O", "O", "O", "Zn", "Zn", "Zn", "Zn", "Zn", "O", "Zn", "O", "Zn", "O", "Zn", "O", "Zn", "O", "Zn", "O", "Zn", "O", "Zn", "O", "Zn", "O", "Zn", "O", "Zn", "O", "Zn", "O", "Zn", "O", "Zn", "O", "Zn", "O", "Zn", "O", "Zn", "O", "Zn", "O", "Zn", "O", "Zn", "O", "Zn", "O", "Zn", "O", "Zn", "O", "Zn", "O", "Zn", "O", "Zn", "O", "Zn", "O", "Zn", "O", "Zn", "O", "Zn", "O", "Zn", "O", "Zn", "O", "Zn", "Zn", "Zn", "Zn", "O", "O", "O", "O", "Zn", "Zn", "O", "Zn", "O", "O", "O", "Zn", "Zn", "O", "O", "Zn", "Zn", "Zn", "O", "O", "Zn", "Zn", "O", "Na", "O", "Zn", "O", "O", "Na", "Na", "Na", "Na", "O", "Na", "Na", "Na", "Na", "Na", "Na", "Na", "Na", "Na", "Na", "Na", "Na", "Na", "Na"], "cartesian_positions_angstrom": [[-6.807, 4.313, -12.687], [-4.919, 5.457, -12.236], [-3.454, 3.391, -12.121], [-0.008, 2.453, -12.098], [-6.32, 7.307, -11.874], [-3.276, 6.853, -11.615], [-1.62, 2.939, -10.565], [-4.938, 4.965, -10.323], [-1.531, 5.101, -10.248], [-4.911, 2.968, -10.351], [1.649, 3.016, -10.4], [-4.836, 8.329, -10.384], [1.649, 4.861, -9.944], [-8.11, 4.918, -9.876], [-3.423, 5.801, -9.404], [-3.167, 2.5, -9.417], [0.01, 0.536, -9.332], [-6.493, 5.769, -9.36], [-0.116, 2.535, -9.378], [0.197, 5.788, -9.251], [-6.47, 7.735, -9.264], [-3.224, 7.734, -9.199], [-3.26, 5.179, -7.541], [-3.237, 3.198, -7.553], [-0.01, 3.184, -7.536], [-0.013, 5.185, -7.414], [-6.441, 5.211, -7.4], [-6.47, 8.455, -7.475], [-6.49, 10.44, -7.361], [-3.242, 8.47, -7.428], [-8.082, 5.85, -6.542], [-1.654, 5.825, -6.569], [-4.835, 5.847, -6.531], [1.611, 5.837, -6.503], [-1.644, 2.599, -6.548], [-1.582, 7.805, -6.542], [-8.122, 7.831, -6.537], [-4.854, 7.814, -6.492], [-1.626, 5.229, -4.666], [-1.618, 3.246, -4.698], [1.616, 5.219, -4.625], [1.619, 3.239, -4.692], [-4.852, 5.216, -4.646], [-4.856, 3.237, -4.695], [-8.094, 5.236, -4.64], [-4.861, 8.485, -4.669], [-3.239, 2.62, -3.74], [0.0, 5.866, -3.74], [0.0, 2.62, -3.74], [0.0, 0.64, -3.74], [-3.239, 7.846, -3.74], [-3.239, 5.866, -3.74], [-6.478, 7.846, -3.74], [-6.478, 5.866, -3.74], [0.0, 5.233, -1.87], [0.0, 3.253, -1.87], [0.0, 0.008, -1.87], [-6.478, 8.479, -1.87], [-3.239, 5.233, -1.87], [-3.239, 3.253, -1.87], [-6.478, 5.233, -1.87], [-3.239, 8.479, -1.87], [-1.619, 2.62, -0.935], [1.619, 5.866, -0.935], [1.619, 2.62, -0.935], [-8.097, 5.866, -0.935], [-4.858, 2.62, -0.935], [-1.619, 5.866, -0.935], [-4.858, 7.846, -0.935], [-4.858, 5.866, -0.935], [1.619, 5.233, 0.935], [1.619, 3.253, 0.935], [-8.097, 5.233, 0.935], [-4.858, 8.479, 0.935], [-1.619, 5.233, 0.935], [-1.619, 3.253, 0.935], [-4.858, 5.233, 0.935], [-4.858, 3.253, 0.935], [0.0, 2.62, 1.87], [0.0, 0.64, 1.87], [-6.478, 7.846, 1.87], [-6.478, 5.866, 1.87], [-3.239, 2.62, 1.87], [0.0, 5.866, 1.87], [-3.239, 7.846, 1.87], [-3.239, 5.866, 1.87], [0.0, 0.008, 3.74], [-6.478, 8.479, 3.74], [-6.478, 5.233, 3.74], [-3.239, 8.479, 3.74], [0.0, 5.233, 3.74], [0.0, 3.253, 3.74], [-3.239, 5.233, 3.74], [-3.239, 3.253, 3.74], [1.623, 2.594, 4.611], [-8.097, 5.845, 4.701], [-4.852, 7.843, 4.653], [-4.859, 5.861, 4.689], [-1.625, 2.622, 4.644], [1.618, 5.869, 4.687], [-4.862, 2.61, 4.647], [-1.617, 5.852, 4.701], [1.602, 5.213, 6.523], [-4.852, 5.212, 6.531], [-8.07, 5.198, 6.55], [-1.63, 5.223, 6.55], [1.628, 3.24, 6.482], [-4.864, 3.231, 6.529], [-4.827, 8.45, 6.548], [-1.65, 3.234, 6.55], [0.016, 2.584, 7.311], [-6.464, 7.8, 7.376], [-0.004, 0.618, 7.474], [-3.284, 2.589, 7.442], [-6.463, 5.828, 7.523], [-3.243, 5.839, 7.508], [0.002, 5.819, 7.546], [-3.223, 7.841, 7.519], [-6.536, 10.312, 9.27], [-6.684, 8.418, 9.224], [0.006, 3.118, 9.289], [-3.3, 5.246, 9.352], [-0.067, 5.086, 9.373], [-6.292, 5.186, 9.375], [-3.058, 8.457, 9.366], [-3.227, 3.18, 9.394], [-1.611, 2.257, 9.732], [-8.11, 7.436, 9.893], [-8.116, 5.6, 10.34], [-4.937, 7.921, 10.315], [1.576, 5.725, 10.404], [-1.606, 7.643, 10.315], [-1.65, 5.606, 10.435], [-4.761, 5.702, 10.562], [-2.866, 3.932, 11.725], [0.018, 0.38, 12.009], [-6.036, 4.64, 12.055], [-0.13, 5.951, 12.135], [-4.708, 2.738, 12.255], [-3.333, 6.627, 12.322], [-7.55, 7.911, 13.68], [-4.528, 2.947, 14.463], [-7.86, 4.582, 15.371], [-1.307, 1.002, 15.304], [-4.27, 6.304, 16.36], [-7.492, 8.14, 17.002], [-1.202, 4.344, 15.739], [-6.565, 4.809, 18.646], [-0.284, 1.166, 18.658], [-4.105, 1.984, 17.88], [-5.784, 8.211, 20.023], [0.466, 4.346, 19.8], [-3.044, 4.597, 19.9]]}, "structure_relaxed_in_r2scan": {"lattice_angstrom": [[3.239, 5.226, 0.0], [-9.716, 5.226, 0.0], [1.453, -1.509, 34.219]], "species": ["Na", "O", "Na", "Na", "Na", "Na", "O", "Zn", "Na", "O", "O", "O", "Zn", "Zn", "O", "Zn", "O", "O", "Zn", "O", "Zn", "Zn", "Zn", "O", "O", "Zn", "Zn", "O", "Zn", "O", "O", "O", "O", "O", "Zn", "Zn", "Zn", "Zn", "Zn", "O", "Zn", "O", "Zn", "O", "Zn", "O", "Zn", "O", "Zn", "O", "Zn", "O", "Zn", "O", "Zn", "O", "Zn", "O", "Zn", "O", "Zn", "O", "Zn", "O", "Zn", "O", "Zn", "O", "Zn", "O", "Zn", "O", "Zn", "O", "Zn", "O", "Zn", "O", "Zn", "O", "Zn", "O", "Zn", "O", "Zn", "O", "Zn", "O", "Zn", "O", "Zn", "O", "Zn", "O", "Zn", "O", "Zn", "O", "Zn", "O", "Zn", "O", "Zn", "Zn", "Zn", "Zn", "O", "O", "O", "O", "Zn", "Zn", "O", "Zn", "O", "O", "O", "Zn", "Zn", "O", "O", "Zn", "Zn", "Zn", "O", "O", "Zn", "Zn", "O", "Na", "O", "Zn", "O", "O", "Na", "Na", "Na", "Na", "O", "Na", "Na", "Na", "Na", "Na", "Na", "Na", "Na", "Na", "Na", "Na", "Na", "Na", "Na"], "cartesian_positions_angstrom": [[-6.694, 4.515, -12.913], [-4.802, 5.512, -12.267], [-3.46, 3.443, -12.154], [0.01, 2.476, -12.088], [-6.29, 7.372, -11.86], [-3.296, 7.026, -11.62], [-1.613, 2.984, -10.554], [-4.942, 5.031, -10.353], [-1.532, 5.172, -10.315], [-4.904, 3.022, -10.333], [1.626, 3.084, -10.368], [-4.866, 8.333, -10.278], [1.675, 4.937, -9.958], [-8.167, 5.045, -10.304], [-3.414, 5.84, -9.393], [-3.167, 2.546, -9.429], [0.041, 0.564, -9.316], [-6.552, 5.765, -9.407], [-0.1, 2.559, -9.378], [0.19, 5.828, -9.25], [-6.485, 7.745, -9.262], [-3.256, 7.799, -9.198], [-3.265, 5.203, -7.565], [-3.233, 3.22, -7.527], [-0.017, 3.206, -7.507], [-0.012, 5.204, -7.437], [-6.471, 5.227, -7.492], [-6.487, 8.454, -7.441], [-6.464, 10.443, -7.415], [-3.238, 8.482, -7.39], [-8.081, 5.856, -6.53], [-1.652, 5.838, -6.56], [-4.86, 5.846, -6.545], [1.625, 5.84, -6.506], [-1.643, 2.598, -6.556], [-1.582, 7.822, -6.548], [-8.128, 7.832, -6.537], [-4.862, 7.817, -6.505], [-1.626, 5.229, -4.686], [-1.619, 3.247, -4.681], [1.62, 5.222, -4.651], [1.616, 3.243, -4.668], [-4.856, 5.222, -4.681], [-4.853, 3.241, -4.673], [-8.092, 5.232, -4.664], [-4.862, 8.48, -4.651], [-3.239, 2.62, -3.74], [0.0, 5.866, -3.74], [0.0, 2.62, -3.74], [0.0, 0.64, -3.74], [-3.239, 7.846, -3.74], [-3.239, 5.866, -3.74], [-6.478, 7.846, -3.74], [-6.478, 5.866, -3.74], [0.0, 5.233, -1.87], [0.0, 3.253, -1.87], [0.0, 0.008, -1.87], [-6.478, 8.479, -1.87], [-3.239, 5.233, -1.87], [-3.239, 3.253, -1.87], [-6.478, 5.233, -1.87], [-3.239, 8.479, -1.87], [-1.619, 2.62, -0.935], [1.619, 5.866, -0.935], [1.619, 2.62, -0.935], [-8.097, 5.866, -0.935], [-4.858, 2.62, -0.935], [-1.619, 5.866, -0.935], [-4.858, 7.846, -0.935], [-4.858, 5.866, -0.935], [1.619, 5.233, 0.935], [1.619, 3.253, 0.935], [-8.097, 5.233, 0.935], [-4.858, 8.479, 0.935], [-1.619, 5.233, 0.935], [-1.619, 3.253, 0.935], [-4.858, 5.233, 0.935], [-4.858, 3.253, 0.935], [0.0, 2.62, 1.87], [0.0, 0.64, 1.87], [-6.478, 7.846, 1.87], [-6.478, 5.866, 1.87], [-3.239, 2.62, 1.87], [0.0, 5.866, 1.87], [-3.239, 7.846, 1.87], [-3.239, 5.866, 1.87], [0.0, 0.008, 3.74], [-6.478, 8.479, 3.74], [-6.478, 5.233, 3.74], [-3.239, 8.479, 3.74], [0.0, 5.233, 3.74], [0.0, 3.253, 3.74], [-3.239, 5.233, 3.74], [-3.239, 3.253, 3.74], [1.622, 2.596, 4.63], [-8.096, 5.845, 4.686], [-4.854, 7.845, 4.674], [-4.858, 5.864, 4.674], [-1.625, 2.628, 4.671], [1.617, 5.874, 4.67], [-4.86, 2.609, 4.664], [-1.618, 5.852, 4.689], [1.602, 5.229, 6.534], [-4.857, 5.219, 6.539], [-8.077, 5.205, 6.562], [-1.626, 5.23, 6.566], [1.625, 3.256, 6.474], [-4.861, 3.238, 6.525], [-4.844, 8.456, 6.549], [-1.647, 3.241, 6.556], [0.03, 2.604, 7.359], [-6.484, 7.81, 7.422], [-0.006, 0.63, 7.458], [-3.289, 2.612, 7.483], [-6.463, 5.836, 7.505], [-3.249, 5.851, 7.495], [-0.001, 5.843, 7.528], [-3.23, 7.852, 7.528], [-6.522, 10.34, 9.284], [-6.708, 8.436, 9.238], [0.016, 3.147, 9.286], [-3.306, 5.28, 9.366], [-0.055, 5.116, 9.387], [-6.327, 5.227, 9.398], [-3.065, 8.489, 9.34], [-3.227, 3.208, 9.406], [-1.595, 2.315, 9.802], [-8.121, 7.553, 10.129], [-8.117, 5.631, 10.33], [-4.939, 7.976, 10.337], [1.581, 5.753, 10.382], [-1.634, 7.686, 10.341], [-1.649, 5.656, 10.406], [-4.775, 5.742, 10.549], [-2.916, 3.993, 11.75], [0.004, 0.389, 12.018], [-6.044, 4.748, 12.112], [-0.163, 5.972, 12.158], [-4.765, 2.788, 12.265], [-3.371, 6.697, 12.412], [-7.724, 7.96, 13.715], [-4.516, 2.96, 14.465], [-7.885, 4.592, 15.456], [-1.36, 0.929, 15.379], [-4.211, 6.322, 16.409], [-7.396, 8.115, 17.01], [-1.163, 4.251, 15.991], [-6.507, 4.84, 18.53], [-0.206, 1.122, 18.494], [-4.077, 2.041, 17.824], [-5.621, 8.242, 20.017], [0.492, 4.348, 19.561], [-2.941, 4.594, 19.809]]}}], "notes_on_the_results": {"notes": ["in cell 1 one or more of the contact's atoms have at least four O neighbours, as in their oxide, which the mixed layer's thickness can miss; the barrier is that of this reacted interface", "at electron barriers under 0.37 eV the Fermi level is inside r²SCAN's own conduction band, whose electrons may hold the barrier up", "in its cell the two crystals have mixed, so the interface isn't abrupt: the barrier there is that of the mixed layer found, and not of the contact's own crystal and face, and the interface energy includes the heat of that reaction, as far as this thin cell and short search let it go", "the search could add or remove atoms at the chemical potentials given, as if from a reservoir, and the interface energy includes what that gained; had the two crystals been their only source, with pure elements left over, the same cells would give 0.01 J/m², or less if those elements reacted in turn"]}, "run_times": ["structure search with the learned potential PET-MAD (153 atoms): 597 s on 16 vCPUs (Intel Xeon).", "r²SCAN relaxation in our DFT code (153 atoms): 188 s on 16 vCPUs (AMD EPYC).", "r²SCAN single point in our DFT code (153 atoms): 540 s on 16 vCPUs (Intel Xeon)."]}